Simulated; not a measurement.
{"formula": "C10H12N2", "space_group": "Cc", "property": "refractive index and optical absorption", "method": {"name": "r²SCAN+rVV10 by independent particles, moved to HSE06's gap, without excitons, local fields, phonons or spin–orbit coupling", "program": "dft", "known_error": "In our tests on three crystals of molecules or rare-gas atoms the refractive index was 6 to 9% too high, partly because their relaxed cells are denser than the measured ones."}, "notes": ["Local fields, which are strong in a molecule or a molecular ion, would lower the index most along its bonds, and can halve the birefringence.", "The onsets rest on HSE06's gap, which is too narrow in such crystals, and leave out excitons, which lower a real edge and so take back much of that error, or reverse it. In our two tests, that gap lay 0.3 and 0.4 eV above the measured edge of absorption.", "Coordinates of k are in the reciprocal axes of the conventional cell.", "The remaining notes are on the crystal's structure and ground state.", "In a crystal of molecules, the gap in r²SCAN+rVV10 was typically 35 to 45% narrower than by G₀W₀ in our tests."], "structure": {"cell": {"a": 4.977, "b": 16.367, "c": 10.023, "beta": 95.24}, "sites": [["C", "4a", 0, 0.0133, 0], ["C", "4a", 0.0316, 0.3286, 0.624], ["C", "4a", 0.0538, 0.3102, 0.388], ["C", "4a", 0.2092, 0.394, 0.6234], ["C", "4a", 0.2324, 0.3751, 0.3866], ["C", "4a", 0.2499, 0.2821, 0.0078], ["C", "4a", 0.2807, 0.0786, 0.4266], ["C", "4a", 0.2981, 0.0846, 0.5809], ["C", "4a", 0.3108, 0.4182, 0.504], ["C", "4a", 0.4493, 0.2139, 0.0066], ["H", "4a", 0.0722, 0.0104, 0.7095], ["H", "4a", 0.0439, 0.2579, 0.0006], ["H", "4a", 0.2025, 0.1351, 0.3786], ["H", "4a", 0.2649, 0.3235, 0.9235], ["H", "4a", 0.266, 0.1466, 0.6167], ["H", "4a", 0.2697, 0.4262, 0.7161], ["H", "4a", 0.2799, 0.3178, 0.0999], ["H", "4a", 0.3152, 0.3932, 0.2947], ["H", "4a", 0.4771, 0.0666, 0.3897], ["H", "4a", 0.4924, 0.0628, 0.6277], ["H", "4a", 0.4538, 0.1899, 0.2171], ["H", "4a", 0.4935, 0.2228, 0.796], ["N", "4a", 0.0808, 0.0301, 0.6121], ["N", "4a", 0.0962, 0.0108, 0.3903]], "relaxed_in": "r²SCAN+rVV10", "starting_structure": "a measured one from the Crystallography Open Database"}, "values": {"refractive_index_at_long_wavelengths": 1.77, "electronic_permittivity": 3.14, "refractive_index_at_589_nm": 1.82, "refractive_index_at_589_nm_by_polarisation": {"at 24° from a": 1.72, "along b": 1.82, "at 19° from c": 1.92}, "birefringence_at_long_wavelengths": 0.171, "birefringence_at_589_nm": 0.195, "abbe_number": 21, "onset_of_direct_absorption_at_1_per_μm_eV": 3.84, "onset_above_band_gap_eV": 0.0, "onset_of_direct_absorption_at_10_per_μm_eV": 3.92, "direct_absorption_at_589_nm_per_μm": 0, "efficiency_of_an_ideal_solar_cell_0.5_μm_thick_by_direct_absorption_percent": 0.2}, "ground_state": {"method": "r²SCAN+rVV10", "program": "dft", "energy_above_hull_meV_per_atom": 140, "magnetic_order": "none"}, "notes_on_the_results": {"notes": ["Every transition is moved up by 0.90 eV, which makes the least direct gap 3.84 eV, as in HSE06. That is also its band gap.", "The transition across r²SCAN+rVV10's least direct gap, at the zone-boundary point k = (0.5, 0.5, −0.5), is weak: its Kane energy 2|p|²/m is 0.26 eV, as a mean over polarisations. The first transition at that point whose mean Kane energy is 1 eV or more lies 1.13 eV higher. But absorption is strong just above that gap, so the transition across the least direct gap doesn't describe the edge.", "Some polarisation reaches 1 per μm at 3.84 eV, and at 4.64 eV all of them do, a spread of 0.80 eV. The first polarisation lies at 34° from c and the last at 46° from c, 80° apart.", "Up to 11 eV, the mean ε₂, smoothed by 0.1 eV, has peaks of 0.80 at 4.0 eV, 4.2 at 5.1 eV, 4.9 at 5.7 eV and 1.0 at 8.1 eV."]}, "run_times": {"this_property": ["HSE06 single point with band energies (48 atoms, 24 k-points, bands at 2 k-points): 32 s on 16 vCPUs (AMD EPYC).", "r²SCAN+rVV10 single point with independent-particle optics (48 atoms, 45 k-points, 168 bands, k·p interpolation between the k-points): 43 s on 16 vCPUs (Intel Xeon).", "r²SCAN+rVV10 single point with independent-particle optics (48 atoms, 45 k-points, 1 k-point for the optics, 65 empty bands): 26 s on 16 vCPUs (AMD EPYC).", "Together these used 27 vCPU-minutes."]}}